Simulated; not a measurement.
{"material": "amorphous SiO₂/largely crystalline HfO₂ with an oxide layer of 50% Gd and 50% Nb", "family": "dipole layers between amorphous silica and largely crystalline hafnia", "design": {"dopant": "Nb", "codopant": "Gd", "share": 50}, "added_cations_1e14_per_cm2": {"Gd": 3.63, "Nb": 3.63}, "method": "Learned potentials made this structure. NEP89 quenched the two films, and PET-MAD relaxed them, and then, with every mass set to 25 u, melted the middle of the stack at 5000 K, held it at 3200 K for 4.5 ps, cooled it to 1400 K in 9 ps and then to 100 K, and relaxed it. r²SCAN in VASP at 420 eV (PAW, Γ point, dipole correction) then relaxed it for up to 12 steps, towards 0.12 eV/Å. Atoms tagged 0 stayed where the potentials put them, and those tagged 2 moved as one body. A threshold shift is the vacuum step of a blank, which is the same stack with a layer of HfO₂, less this stack's. The learned potential is poor for open 4f shells, so it melted Y in place of Gd, and only the DFT relaxation tells the two apart. There Gd is trivalent, with its 4f electrons held in the core, so their levels are left out of the gap. Our DFT code has no PAW file of Eu, Gd or Yb with 4f in the core, so VASP calculated these cells. The undoped ones are our DFT code's.", "check_against_measurements": "This method missed its check: for six elements, differences between mean shifts were 0.32 V off, where 0.25 was allowed and predicting no change gives 0.44. That supports a large change's direction, and not its size. The other quantities are unchecked. Measured with Gd alone, in other stacks: about −0.35 V from a cap of unknown dose, though +0.11 V without the gate's silicon overlayer (Caraveo-Frescas et al., Applied Physics Letters, 2012). No measured shift was compared for Nb.", "limits": "There is no silicon channel, gate metal or fixed charge, and the layer was put at the interface by hand. The potentials have no explicit long-range electrostatics. PET-MAD's energies favour large dipoles more than r²SCAN's do, so it probably exaggerates differences between layers. The slab's free faces can set its gap. The melt's height is fixed by an assumed volume for each oxide, which the added thickness mostly repeats.", "note": "This is one small glass. Its step scatters from glass to glass by 0.6 to 1.2 V, depending on the layer, so only the mean of many is a prediction. A state's shares are of its weight inside VASP's PAW spheres, and another division would give other shares.", "zero_of_the_shifts": "The blank only adds HfO₂ to HfO₂, which should shift nothing, yet its vacuum step lies 0.26 ± 0.05 V from that of the stack with no layer, for an unknown cause. So the zero of these shifts is unsure by about that much, and those from the blank were mostly more negative than the measured ones. This layer's mean shift is negative from the blank and positive from the stack with no layer, so the calculation doesn't show which way it moves a threshold.", "threshold_shift_of_all_cells_V": {"mean": -0.213, "standard_error": 0.074, "cells": 127, "mean_from_the_stack_with_no_layer": 0.05}, "r2SCAN": {"vacuum_step_hafnia_less_silica_eV": -0.654, "slab_gap_eV": 3.041, "highest_filled_state_shares": {"Si": 0.0, "O": 0.94, "Hf": 0.06, "Gd": 0.0, "Nb": 0.0}, "lowest_empty_state_shares": {"Si": 0.01, "O": 0.16, "Hf": 0.02, "Gd": 0.03, "Nb": 0.78}, "threshold_shift_V": -0.764, "largest_force_left_eV_per_angstrom": 0.106, "dopants": {"Gd": {"effective_coordination_number": 5.36, "oxygen_bond_angstrom": 2.284, "share_of_its_oxygens_on_Si": 0.59, "share_of_its_oxygens_on_Hf": 0.47}, "Nb": {"effective_coordination_number": 4.73, "oxygen_bond_angstrom": 1.943, "share_of_its_oxygens_on_Si": 0.25, "share_of_its_oxygens_on_Hf": 0.7}}, "Si_O_Si_bridges": 40, "oxygens_on_one_Si": 16, "O_O_bonds": 0}, "structure_from_the_learned_potentials": {"cell_angstrom": [10.5, 10.5, 29.0], "elements": "Si O O Si Si Si Si O O Si Si O Si O O O O O O Si O O Si O O O O Si O Si O Si O O O O O O Si O O O Si O Si O Si Si O Si O Si Si O O Si O O O O O O O Si O Si O O O O O O O O O Hf Hf Hf O O O Hf O Hf O Hf O Hf Hf Hf O O O Hf O O Hf Hf O O Hf Hf O O O Hf O O Hf O O Hf O O O O O Hf Hf O O Hf O O Hf O O Hf Hf O O O O O O O O O O O Hf O O O O O O O Gd Nb O Gd O O Nb O Gd Nb Gd Nb O O O O O O O O", "tags": "000110000011010101110110011001011111011101001111100011011110010010101010121212222212222122112112112121211122111211212122112212222111211211211122111111111111111111111111", "positions_angstrom": [[0.76, 0.581, 5.7], [4.452, 4.374, 7.866], [8.65, 3.185, 6.589], [4.745, 6.393, 15.094], [10.011, 4.94, 10.263], [4.683, 7.5, 6.399], [5.706, 1.906, 5.792], [0.191, 9.733, 6.406], [2.17, 0.05, 5.047], [8.631, 1.666, 6.0], [6.123, 6.665, 10.3], [4.564, 6.621, 9.938], [9.533, 9.768, 7.549], [10.216, 6.046, 13.482], [4.379, 6.017, 5.786], [0.582, 6.158, 10.397], [1.183, 1.844, 6.625], [1.701, 0.417, 10.67], [8.848, 5.678, 11.174], [9.518, 2.453, 11.769], [5.341, 3.475, 5.527], [5.723, 10.152, 9.219], [6.984, 4.192, 12.243], [3.704, 10.429, 7.302], [3.813, 7.754, 7.755], [4.166, 9.943, 11.284], [7.497, 9.257, 15.311], [9.352, 4.511, 7.192], [2.787, 3.875, 5.889], [10.41, 9.587, 16.311], [4.206, 8.718, 5.409], [8.806, 6.191, 12.734], [10.228, 9.997, 9.014], [7.793, 5.061, 13.389], [9.971, 2.372, 13.311], [6.612, 10.48, 11.915], [7.197, 1.58, 5.249], [6.274, 8.143, 10.975], [3.194, 4.371, 8.927], [6.31, 5.333, 11.24], [8.646, 0.603, 7.242], [3.52, 4.127, 10.448], [1.56, 3.396, 6.836], [2.054, 3.38, 8.381], [3.28, 7.106, 9.103], [1.844, 7.045, 12.554], [1.22, 7.483, 11.124], [3.267, 0.781, 10.914], [2.332, 8.019, 10.05], [7.62, 7.162, 7.548], [9.89, 1.242, 5.006], [4.726, 0.668, 8.332], [5.729, 9.675, 10.811], [3.51, 1.761, 12.178], [8.622, 8.436, 7.545], [0.234, 10.278, 10.515], [7.12, 6.686, 9.022], [3.853, 1.375, 9.509], [5.74, 3.401, 12.887], [9.582, 4.357, 8.788], [0.354, 4.46, 6.557], [0.2, 8.813, 11.304], [4.675, 0.869, 5.072], [4.265, 4.461, 6.241], [9.675, 0.838, 11.284], [3.661, 10.243, 5.677], [2.467, 5.806, 8.664], [8.454, 5.859, 6.964], [7.382, 1.07, 14.249], [5.608, 1.663, 7.409], [10.457, 3.543, 11.009], [6.298, 7.531, 6.661], [4.951, 1.408, 20.296], [6.515, 1.508, 23.991], [3.949, 9.631, 17.598], [5.077, 1.507, 22.466], [0.439, 5.428, 17.348], [10.332, 5.003, 22.461], [6.189, 10.256, 22.179], [8.96, 5.001, 23.93], [3.663, 6.763, 21.986], [10.327, 1.507, 22.463], [1.751, 4.102, 13.626], [5.074, 8.508, 22.471], [3.661, 10.26, 21.983], [7.662, 10.256, 23.564], [8.921, 3.247, 21.978], [3.002, 6.34, 20.059], [7.665, 6.755, 23.564], [7.665, 3.252, 23.562], [1.616, 1.77, 15.617], [1.711, 6.506, 15.945], [3.703, 8.512, 23.943], [7.978, 0.773, 16.107], [4.135, 1.585, 17.841], [8.915, 6.757, 21.979], [3.438, 10.392, 19.828], [6.208, 1.456, 18.618], [1.263, 8.508, 23.991], [10.13, 5.012, 20.306], [2.412, 6.757, 23.568], [3.883, 3.276, 19.686], [6.198, 3.255, 22.17], [10.137, 8.415, 20.322], [0.478, 3.576, 17.979], [0.663, 3.149, 19.847], [0.948, 3.255, 22.17], [6.52, 5.003, 23.991], [3.23, 0.735, 16.286], [9.182, 6.183, 17.805], [6.69, 2.323, 16.741], [2.414, 3.255, 23.565], [7.773, 8.571, 19.486], [5.068, 8.774, 20.304], [0.941, 6.757, 22.178], [9.846, 10.473, 15.04], [0.939, 10.258, 22.177], [9.045, 6.726, 19.832], [2.41, 10.258, 23.567], [8.955, 8.507, 23.934], [5.423, 5.126, 15.893], [5.576, 8.993, 16.092], [3.705, 1.508, 23.94], [3.67, 3.254, 21.982], [2.64, 7.996, 17.5], [6.19, 6.758, 22.18], [1.268, 5.004, 23.991], [10.326, 8.508, 22.463], [5.081, 5.004, 22.467], [6.504, 10.396, 17.318], [6.51, 7.59, 17.313], [1.538, 6.593, 18.551], [8.911, 10.258, 21.977], [4.596, 5.094, 20.413], [2.369, 1.728, 19.806], [6.515, 8.506, 23.994], [10.306, 1.37, 20.32], [5.71, 3.435, 18.673], [1.262, 1.51, 23.992], [2.214, 4.471, 20.053], [9.199, 10.216, 19.722], [7.781, 1.023, 19.592], [3.709, 5.006, 23.936], [8.955, 1.502, 23.936], [7.096, 6.12, 19.734], [3.676, 5.799, 14.022], [4.442, 10.295, 14.965], [4.268, 2.399, 15.321], [5.377, 1.238, 13.484], [4.971, 3.49, 16.767], [4.004, 7.543, 16.017], [3.647, 3.993, 12.483], [1.554, 9.655, 16.598], [5.988, 7.333, 14.672], [6.142, 7.572, 19.181], [4.19, 6.975, 18.583], [8.396, 9.834, 13.278], [0.175, 2.761, 15.044], [8.095, 7.122, 15.751], [1.5, 5.857, 14.15], [9.561, 10.25, 17.596], [9.3, 2.363, 16.111], [8.338, 7.658, 13.145], [0.168, 4.632, 15.468], [3.483, 4.063, 17.7], [7.986, 3.022, 11.627], [2.427, 8.752, 19.534], [9.99, 8.06, 16.06]]}, "structure_after_r2SCAN": {"cell_angstrom": [10.5, 10.5, 29.0], "elements": "Si O O Si Si Si Si O O Si Si O Si O O O O O O Si O O Si O O O O Si O Si O Si O O O O O O Si O O O Si O Si O Si Si O Si O Si Si O O Si O O O O O O O Si O Si O O O O O O O O O Hf Hf Hf O O O Hf O Hf O Hf O Hf Hf Hf O O O Hf O O Hf Hf O O Hf Hf O O O Hf O O Hf O O Hf O O O O O Hf Hf O O Hf O O Hf O O Hf Hf O O O O O O O O O O O Hf O O O O O O O Gd Nb O Gd O O Nb O Gd Nb Gd Nb O O O O O O O O", "tags": "000110000011010101110110011001011111011101001111100011011110010010101010121212222212222122112112112121211122111211212122112212222111211211211122111111111111111111111111", "positions_angstrom": [[0.76, 0.581, 5.7], [4.452, 4.374, 7.866], [8.65, 3.185, 6.589], [4.68, 6.399, 14.912], [10.007, 4.967, 10.232], [4.683, 7.5, 6.399], [5.706, 1.906, 5.792], [0.191, 9.733, 6.406], [2.17, 0.05, 5.047], [8.631, 1.666, 6.0], [6.081, 6.65, 10.275], [4.511, 6.654, 9.959], [9.533, 9.768, 7.549], [10.235, 6.053, 13.166], [4.379, 6.017, 5.786], [0.543, 6.21, 10.368], [1.183, 1.844, 6.625], [1.704, 0.395, 10.603], [8.762, 5.688, 11.019], [9.508, 2.489, 11.728], [5.341, 3.475, 5.527], [5.72, 10.113, 9.144], [6.966, 4.172, 12.169], [3.704, 10.429, 7.302], [3.813, 7.754, 7.755], [4.176, 9.904, 11.212], [7.447, 9.195, 15.12], [9.352, 4.511, 7.192], [2.787, 3.875, 5.889], [10.359, 9.477, 16.078], [4.206, 8.718, 5.409], [8.768, 6.185, 12.575], [10.221, 9.992, 8.998], [7.802, 5.049, 13.295], [9.92, 2.393, 13.275], [6.643, 10.494, 11.76], [7.197, 1.58, 5.249], [6.279, 8.126, 10.936], [3.19, 4.377, 8.929], [6.27, 5.313, 11.192], [8.646, 0.603, 7.242], [3.516, 4.13, 10.443], [1.56, 3.396, 6.836], [2.054, 3.38, 8.381], [3.242, 7.122, 9.094], [1.881, 7.138, 12.488], [1.186, 7.534, 11.088], [3.26, 0.735, 10.872], [2.261, 8.067, 9.972], [7.62, 7.162, 7.548], [9.89, 1.242, 5.006], [4.726, 0.668, 8.332], [5.737, 9.645, 10.73], [3.462, 1.691, 12.141], [8.622, 8.436, 7.545], [0.226, 10.305, 10.484], [7.069, 6.671, 8.99], [3.873, 1.381, 9.502], [5.753, 3.367, 12.835], [9.582, 4.357, 8.788], [0.354, 4.46, 6.557], [0.154, 8.859, 11.299], [4.675, 0.869, 5.072], [4.265, 4.461, 6.241], [9.691, 0.892, 11.215], [3.661, 10.243, 5.677], [2.448, 5.807, 8.658], [8.454, 5.859, 6.964], [7.431, 1.022, 14.096], [5.608, 1.663, 7.409], [10.466, 3.595, 11.01], [6.298, 7.531, 6.661], [4.795, 1.247, 20.006], [6.361, 1.342, 23.692], [3.805, 9.617, 17.483], [4.923, 1.341, 22.166], [0.329, 5.37, 17.175], [10.179, 4.836, 22.162], [6.035, 10.09, 21.879], [8.806, 4.835, 23.63], [3.51, 6.596, 21.687], [10.173, 1.34, 22.163], [1.676, 4.074, 13.625], [4.921, 8.342, 22.172], [3.508, 10.094, 21.684], [7.508, 10.089, 23.264], [8.768, 3.08, 21.679], [2.857, 6.184, 19.791], [7.511, 6.588, 23.264], [7.512, 3.085, 23.262], [1.55, 1.768, 15.516], [1.677, 6.426, 15.854], [3.55, 8.346, 23.644], [7.939, 0.673, 15.953], [4.071, 1.597, 17.534], [8.761, 6.59, 21.68], [3.288, 10.232, 19.571], [6.091, 1.368, 18.39], [1.109, 8.341, 23.691], [10.001, 4.851, 19.986], [2.258, 6.59, 23.269], [3.751, 3.142, 19.396], [6.044, 3.089, 21.871], [10.004, 8.266, 20.054], [0.433, 3.467, 17.649], [0.544, 2.986, 19.534], [0.795, 3.088, 21.871], [6.367, 4.836, 23.692], [3.135, 0.685, 16.076], [9.073, 6.134, 17.567], [6.602, 2.227, 16.507], [2.26, 3.088, 23.265], [7.642, 8.407, 19.257], [4.914, 8.592, 20.059], [0.788, 6.59, 21.878], [9.814, 10.428, 14.86], [0.786, 10.091, 21.878], [8.909, 6.579, 19.572], [2.256, 10.092, 23.268], [8.802, 8.34, 23.634], [5.382, 5.126, 15.675], [5.542, 8.948, 15.878], [3.551, 1.341, 23.64], [3.517, 3.087, 21.683], [2.554, 7.92, 17.303], [6.036, 6.591, 21.88], [1.115, 4.838, 23.691], [10.172, 8.341, 22.164], [4.928, 4.838, 22.167], [6.404, 10.319, 17.097], [6.4, 7.494, 17.072], [1.41, 6.533, 18.352], [8.758, 10.091, 21.677], [4.456, 4.958, 20.125], [2.236, 1.597, 19.461], [6.362, 8.34, 23.694], [10.177, 1.216, 20.025], [5.626, 3.333, 18.472], [1.109, 1.344, 23.693], [2.069, 4.316, 19.778], [9.066, 10.052, 19.476], [7.671, 0.874, 19.304], [3.555, 4.839, 23.636], [8.802, 1.335, 23.637], [7.001, 5.9, 19.452], [3.603, 5.794, 13.867], [4.384, 10.251, 14.82], [4.161, 2.389, 15.048], [5.399, 1.174, 13.376], [4.917, 3.44, 16.53], [3.934, 7.558, 15.813], [3.61, 3.897, 12.503], [1.494, 9.578, 16.363], [5.902, 7.335, 14.43], [6.003, 7.372, 18.946], [4.046, 6.852, 18.317], [8.455, 9.809, 13.089], [0.084, 2.806, 15.033], [8.024, 6.984, 15.503], [1.45, 5.879, 14.023], [9.472, 10.074, 17.371], [9.182, 2.281, 16.044], [8.277, 7.619, 13.026], [-0.103, 4.742, 15.285], [3.411, 4.047, 17.481], [7.98, 3.036, 11.521], [2.304, 8.589, 19.343], [9.965, 7.955, 15.751]]}, "run_times": ["melt and quench of 2 cells with the learned potential PET-MAD, 64 runs (168 atoms): 2,176 to 6,065 s each on 4 vCPUs (AMD EPYC, Intel Xeon).", "r²SCAN relaxation in VASP, 128 runs (168 atoms): 936 to 8,833 s each on 16 vCPUs (AMD EPYC, Intel Xeon).", "HSE06 single point in VASP, 4 runs (168 atoms): 1,689 to 2,091 s each on 16 vCPUs (AMD EPYC)."]}